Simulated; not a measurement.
{"case": "Sb in place of Si at the interface of SiO₂ on Si(001), rough model", "method": "The results below are calculated by density functional theory, and not measured. Each follows the name of its functional. The learned potential PET-MAD relaxed 274 starting structures. From its lowest, undistorted sites and displacements of the best, r²SCAN in our DFT code (PAW, 500 eV, Gaussian smearing of 0.1 eV) relaxed 32 to 0.02 eV/Å on a shifted 3×3 k-mesh, and gave the listed sites' values on 6×6. The slab has a dipole correction. Its two ends are held, at the distance that PET-MAD's relaxation or else the clean cell gave, unless r²SCAN's stress across it was over 0.3 GPa and so reset that. HSE06, also in our DFT code, ran on the whole cell at r²SCAN's structures. Its value is its difference from r²SCAN on 3×3, added to r²SCAN's. Taking that on 2×2 instead moves the energies and shifts that are given by up to 0.05 eV. For the lower density, only each region's lowest site, and any undistorted rival of a distorted one, were relaxed again by r²SCAN in a wider cell, with spin where they had it and values on 3×3. The meshes leave a change of under about 0.03 eV between the densities unresolved. A site has spin only where a moment is given, but HSE06 also allows it on the others that have no wide gap. Nothing has spin–orbit coupling.", "check_against_measurements": "This method failed its check against measurements: at Si/SiO₂, r²SCAN missed six segregation energies from silicon's interior by 0.46 eV (root mean square), binding all five donors and acceptors 0.4 to 0.5 eV too weakly, and HSE06 did no better. Four energies that involve the oxide's interior put the dopant 2.5 to 4.6 eV too high there, and five potential steps missed measured changes in the band offset, mostly at unknown densities of dopant, by 1.06 eV, against 0.64 eV for guessing no change. No measurement tested the offsets themselves, which site is lowest, or any interface but SiO₂ on Si and on SiC.", "numerical_checks": "In 13 cases at insulators, r²SCAN single points in VASP came within 0.06 eV of our DFT code's for one segregation energy each and any shift, and a finer k-mesh moved those by up to 0.03 eV. A longer search found one lower site for that energy, of N by 0.18 eV, and a form of Se in Si that only a dense sheet can take.", "limits": "This is one ordered interface at 0 K, with one dopant atom in each cell. It has no steps, dislocations, vacancies, clusters or second phases, which can dominate a real sample, and nothing tests whether so much of the dopant would dissolve.", "interface": "Calculated figures here are r²SCAN's, unless another method is named. The slab has 30 Å of Si(001), at r²SCAN's lattice constant (a = 5.444 Å), under 14 Å of SiO₂. The oxide is one small network of SiO₄ tetrahedra, of about 2.2 g/cm³ on average, which stands in for the glass but repeats with the cell. The middle of its widest cage is about 3.2 Å from the nearest atom. No bond dangles, and hydrogen closes both outer faces. The cell has five Si atoms that bond both to O and to the semiconductor, with which they are counted. They lie over 3.6 Å of height, and of them one has one O neighbour, one has two O neighbours and three have three O neighbours. Three O atoms each bridge two of them. It is from 256 networks that were annealed by switching bonds under a model of springs. Of the denser ones with this bonding, the learned potential PET-MAD picked and annealed four of low energy, and r²SCAN's energies chose among those. It is metastable, as PET-MAD puts a network with another bonding at least 1 eV a cell lower. A real interface has many local structures, and this is only one. It was relaxed in r²SCAN with its top free, and its outer atoms at both ends are held from then on. Two dozen coolings of 3 ps with PET-MAD, which began at 700 to 1900 K, all returned to it.", "definitions": "The segregation energy is that of the cell with Sb on the lowest site found at the interface, less that with it on the lowest found in one side's interior, both in place of Si. It is negative where the dopant prefers the interface, which reaches from about 4.1 Å under the boundary to 3.4 Å over it. The boundary is the height at which Si, below, meets SiO₂. The energies in sites count from that lowest site at the interface. Every cell is neutral and has one dopant, so in an interior too the dopants form a sheet. Its carriers can pass to the other side, 1 to 2 nm away, so that reference isn't a bulk crystal's at a set Fermi level. The shift, or potential step, is the rise that the dopant gives to the bands of SiO₂ against those of Si, from the electrostatic potential at each side's deep atoms. Sb was also tried in place of O or as an interstitial, with DFT only where the potential put that near the lowest. Sites that replace different atoms are compared at the chemical potentials that the crystals Si and SiO₂ set, which is the oxygen-poor limit, with silica or germania in the quartz form.", "warnings": ["Some of these results are doubtful; see the notes after them."], "dopant_density_in_1e14_per_cm2": 1.69, "segregation_energy_eV": {"from the interior of Si": {"r2SCAN": -0.08, "HSE06": -0.05}, "from the interior of SiO₂": {"r2SCAN": null, "HSE06": null}}, "potential_step_eV": {"r2SCAN": -0.52, "HSE06": -0.51}, "lowest_site_at_the_interface": {"relaxed_in": "r2SCAN", "place": "the third atomic layer of Si", "sort": "in place of Si", "height_over_the_boundary_A": -3.6, "neighbours": "4 Si at 2.58 to 2.63 Å", "replaces_atom": 11}, "partition_energy_eV": {"inside SiO₂ less inside Si": {"r2SCAN": null, "HSE06": null}}, "at_a_lower_density_in_r2SCAN": {"dopant_density_in_1e14_per_cm2": 0.84, "segregation_energy_eV": {"from the interior of Si": -0.13, "from the interior of SiO₂": null}, "potential_step_eV": -0.37, "neighbours_at_the_interface": "4 Si at 2.59 to 2.61 Å"}, "sites": [{"relaxed_in": "r2SCAN", "place": "the interior of Si", "sort": "in place of Si", "height_over_the_boundary_A": -13.3, "neighbours": "4 Si at 2.57 Å", "replaces_atom": 39, "counts_as_the_interface": false, "energy_eV": {"r2SCAN": 0.08, "HSE06": 0.05}}, {"relaxed_in": "r2SCAN", "place": "the sixth atomic layer of Si", "sort": "in place of Si", "height_over_the_boundary_A": -7.8, "neighbours": "4 Si at 2.57 to 2.58 Å", "replaces_atom": 22, "counts_as_the_interface": false, "energy_eV": {"r2SCAN": 0.1}, "raises_the_upper_ends_levels_against_the_lowers_by_eV": {"r2SCAN": -0.31}}, {"relaxed_in": "r2SCAN", "place": "the third atomic layer of Si", "sort": "in place of Si", "height_over_the_boundary_A": -3.7, "neighbours": "4 Si at 2.56 to 2.63 Å", "replaces_atom": 12, "counts_as_the_interface": true, "energy_eV": {"r2SCAN": 0.09, "HSE06": 0.1}, "potential_step_eV": {"r2SCAN": -0.52, "HSE06": -0.52}}, {"relaxed_in": "r2SCAN", "place": "the third atomic layer of Si", "sort": "in place of Si", "height_over_the_boundary_A": -3.6, "neighbours": "4 Si at 2.58 to 2.63 Å", "replaces_atom": 11, "counts_as_the_interface": true, "energy_eV": {"r2SCAN": 0.0, "HSE06": 0.0}, "potential_step_eV": {"r2SCAN": -0.52, "HSE06": -0.51}}, {"relaxed_in": "r2SCAN", "place": "the second atomic layer of Si", "sort": "in place of Si", "height_over_the_boundary_A": -2.5, "neighbours": "4 Si at 2.56 to 2.66 Å", "replaces_atom": 6, "counts_as_the_interface": true, "energy_eV": {"r2SCAN": 0.13}, "potential_step_eV": {"r2SCAN": -0.85}}, {"relaxed_in": "r2SCAN", "place": "the first atomic layer of Si", "sort": "in place of Si", "height_over_the_boundary_A": -2.5, "neighbours": "1 O at 1.99 Å and 3 Si at 2.61 to 2.67 Å", "replaces_atom": 8, "counts_as_the_interface": true, "energy_eV": {"r2SCAN": 1.12}, "potential_step_eV": {"r2SCAN": -0.29}}, {"relaxed_in": "r2SCAN", "place": "the second atomic layer of Si", "sort": "in place of Si", "height_over_the_boundary_A": -2.3, "neighbours": "4 Si at 2.55 to 2.64 Å", "replaces_atom": 7, "counts_as_the_interface": true, "energy_eV": {"r2SCAN": 0.11}, "potential_step_eV": {"r2SCAN": -0.72}}, {"relaxed_in": "r2SCAN", "place": "the interface", "sort": "in place of O", "height_over_the_boundary_A": -1.3, "neighbours": "3 Si at 2.50 to 2.72 Å", "replaces_atom": 125, "moved_off_that_site_A": 1.3, "largest_move_of_another_atom_A": 1.3, "counts_as_the_interface": true, "energy_eV": {"r2SCAN": 0.02}, "potential_step_eV": {"r2SCAN": 0.1}}, {"relaxed_in": "r2SCAN", "place": "the interior of SiO₂", "sort": "in place of Si", "height_over_the_boundary_A": 6.4, "neighbours": "4 O at 1.90 to 2.01 Å", "replaces_atom": 111, "moved_off_that_site_A": 0.4, "largest_move_of_another_atom_A": 0.6, "moment_muB": {"r2SCAN": 1.0}, "counts_as_the_interface": false, "energy_eV": {"r2SCAN": 5.61}}, {"relaxed_in": "r2SCAN", "place": "the interior of SiO₂", "sort": "in place of Si", "height_over_the_boundary_A": 6.4, "neighbours": "4 O at 1.91 to 1.99 Å", "replaces_atom": 111, "moved_off_that_site_A": 0.4, "largest_move_of_another_atom_A": 0.6, "moment_muB": {"r2SCAN": 1.0}, "counts_as_the_interface": false, "energy_eV": {"r2SCAN": 5.52, "HSE06": 5.55}}, {"relaxed_in": "r2SCAN", "place": "the interior of SiO₂", "sort": "in place of O", "height_over_the_boundary_A": 7.8, "neighbours": "2 Si at 2.51 to 2.54 Å", "replaces_atom": 128, "moved_off_that_site_A": 1.5, "largest_move_of_another_atom_A": 0.8, "moment_muB": {"r2SCAN": 1.0}, "counts_as_the_interface": false, "energy_eV": {"r2SCAN": 1.12}}], "change_in_an_electrons_potential_energy": {"about": "In r²SCAN, with the dopant on that lowest site: the median over the other atoms in slices of 4 Å, against the deep atoms of Si.", "height_over_the_boundary_A": [-29, -26, -21, -17, -14, -11, -6, -2, 2, 6, 10, 13], "eV": [0.01, 0.01, 0.0, -0.02, -0.05, -0.13, -0.34, -0.5, -0.51, -0.52, -0.52, -0.52]}, "why_null": ["For r²SCAN's segregation energy from SiO₂, HSE06's segregation energy from SiO₂, r²SCAN's partition energy, HSE06's partition energy and the lower density's energy from SiO₂: such values for the interior of SiO₂ missed measurements by 2.5 eV or more, so the calculated energies in the oxide are given only in sites."], "structures": {"about": "Cartesian positions in Å, both relaxed in r²SCAN. The doped one has the lowest site at the interface, and began from PET-MAD's relaxed structure. Atoms count from 1.", "cell": [[7.6995, 0.0, 0.0], [0.0, 7.6995, 0.0], [0.0, 0.0, 58.3176]], "boundary_z": 37.05, "held_atoms": [81, 82, 83, 84, 85, 86, 87, 88, 89, 90, 91, 92, 93, 94, 95, 96, 109, 110, 112, 116, 117, 118, 119, 129, 134, 142, 144, 146, 157], "clean": ["Si 6.149 6.860 42.701", "Si 4.092 1.132 38.135", "Si 6.162 5.163 36.612", "Si 3.334 7.325 49.891", "Si 5.597 1.991 34.563", "Si 5.263 5.739 34.473", "Si 1.833 2.012 34.747", "Si 2.822 5.720 34.547", "Si 5.727 3.859 33.147", "Si 5.732 0.011 33.292", "Si 1.974 0.002 33.460", "Si 2.034 3.858 33.271", "Si 3.842 3.799 31.778", "Si 3.814 0.033 31.926", "Si 0.045 7.668 32.045", "Si 0.057 3.883 31.957", "Si 3.849 1.878 30.475", "Si 3.818 5.799 30.550", "Si 0.047 1.904 30.647", "Si 0.009 5.797 30.594", "Si 5.833 1.898 29.226", "Si 5.777 5.790 29.229", "Si 1.901 1.903 29.181", "Si 1.905 5.791 29.191", "Si 5.793 3.845 27.881", "Si 5.802 7.693 27.841", "Si 1.910 7.694 27.813", "Si 1.913 3.849 27.850", "Si 3.860 3.843 26.513", "Si 3.862 7.701 26.491", "Si 7.698 7.688 26.452", "Si 7.695 3.851 26.484", "Si 3.856 1.927 25.133", "Si 3.861 5.767 25.140", "Si 7.697 1.928 25.117", "Si 0.000 5.762 25.106", "Si 5.773 1.926 23.759", "Si 5.772 5.767 23.757", "Si 1.931 1.926 23.768", "Si 1.938 5.767 23.767", "Si 5.773 3.846 22.394", "Si 5.774 7.697 22.403", "Si 1.931 7.697 22.409", "Si 1.933 3.846 22.400", "Si 3.851 3.846 21.033", "Si 3.851 7.698 21.040", "Si 0.004 7.697 21.047", "Si 0.004 3.848 21.042", "Si 3.851 1.921 19.675", "Si 3.851 5.774 19.677", "Si 0.004 1.921 19.682", "Si 0.003 5.774 19.682", "Si 5.779 1.922 18.319", "Si 5.778 5.774 18.319", "Si 1.925 1.922 18.317", "Si 1.926 5.774 18.317", "Si 5.777 3.848 16.959", "Si 5.777 7.698 16.956", "Si 1.925 7.698 16.955", "Si 1.926 3.848 16.957", "Si 3.852 3.848 15.597", "Si 3.852 7.698 15.596", "Si 0.001 7.698 15.594", "Si 0.001 3.849 15.596", "Si 3.851 1.924 14.235", "Si 3.851 5.773 14.235", "Si 0.001 1.924 14.234", "Si 0.001 5.773 14.234", "Si 5.775 1.924 12.873", "Si 5.775 5.774 12.873", "Si 1.926 1.924 12.874", "Si 1.926 5.774 12.874", "Si 5.775 3.849 11.513", "Si 5.775 7.699 11.513", "Si 1.926 7.699 11.514", "Si 1.926 3.849 11.513", "Si 3.850 3.850 10.153", "Si 3.850 7.699 10.154", "Si 0.001 7.699 10.154", "Si 0.001 3.850 10.154", "Si 3.850 1.925 8.796", "Si 3.850 5.775 8.796", "Si 0.000 1.925 8.796", "Si 0.000 5.775 8.796", "Si 5.775 1.925 7.435", "Si 5.775 5.775 7.435", "Si 1.925 1.925 7.435", "Si 1.925 5.775 7.435", "H 5.775 0.771 6.500", "H 5.775 3.079 6.500", "H 5.775 6.929 6.500", "H 5.775 4.621 6.500", "H 1.925 3.079 6.500", "H 1.925 0.771 6.500", "H 1.925 4.621 6.500", "H 1.925 6.929 6.500", "Si 3.766 2.216 36.058", "Si 3.340 4.302 37.061", "Si 6.926 4.213 41.333", "Si 2.335 1.243 44.750", "Si 1.816 4.407 39.755", "Si 4.218 2.984 40.707", "Si 0.053 5.374 47.595", "Si 1.812 7.519 39.680", "Si 6.989 0.030 38.036", "Si 2.625 6.839 46.898", "Si 3.586 0.515 42.098", "Si 5.014 2.665 45.498", "Si 6.096 1.092 50.605", "Si 7.392 6.054 50.669", "Si 7.270 1.867 43.464", "Si 4.729 4.573 50.382", "Si 6.166 2.924 48.227", "Si 7.448 2.336 35.909", "Si 5.402 5.816 45.627", "H 2.227 0.059 50.742", "H 6.005 2.037 51.720", "H 0.841 5.575 51.435", "H 4.128 3.578 51.271", "O 7.110 0.464 42.672", "O 7.122 6.288 37.299", "O 4.747 7.099 41.891", "O 7.127 3.837 36.520", "O 4.017 6.370 46.234", "O 2.539 5.413 36.153", "O 2.925 7.490 48.341", "O 0.271 4.074 40.093", "O 3.469 2.308 45.194", "O 4.629 0.529 50.229", "O 2.953 0.335 43.561", "O 5.772 6.526 44.234", "O 4.810 4.898 37.526", "O 4.326 2.253 39.278", "O 7.079 7.593 51.063", "O 5.421 4.039 40.789", "O 7.002 5.681 42.003", "O 5.220 4.247 45.345", "O 2.773 3.683 40.831", "O 2.720 0.317 38.433", "O 5.402 0.180 38.307", "O 1.549 5.625 47.022", "O 6.104 5.133 51.039", "O 5.092 3.919 48.937", "O 7.682 6.012 49.077", "O 2.368 0.521 41.026", "O 3.662 5.763 50.172", "O 6.621 6.068 46.665", "O 4.331 1.952 41.946", "O 5.408 2.199 47.000", "O 0.238 0.073 39.360", "O 1.955 0.280 45.980", "O 6.022 1.935 44.482", "O 7.434 3.784 47.684", "O 2.292 3.975 38.267", "O 0.981 1.962 44.255", "O 2.066 5.969 39.906", "O 6.701 1.834 49.291", "O 7.509 1.254 37.124", "O 7.266 3.097 42.432"], "doped": ["Si 6.155 6.857 42.700", "Si 4.114 1.122 38.128", "Si 6.176 5.177 36.612", "Si 3.335 7.325 49.890", "Si 5.608 1.996 34.515", "Si 5.333 5.715 34.438", "Si 1.837 2.182 34.786", "Si 2.950 5.569 34.535", "Si 5.751 3.854 33.087", "Si 5.686 0.016 33.239", "Sb 1.838 -0.021 33.452", "Si 2.056 3.865 33.177", "Si 3.870 3.797 31.699", "Si 3.860 0.021 31.768", "Si -0.169 7.717 31.779", "Si 0.059 3.900 31.857", "Si 3.839 1.899 30.361", "Si 3.811 5.774 30.425", "Si 0.008 1.971 30.469", "Si -0.027 5.784 30.445", "Si 5.797 1.936 29.067", "Si 5.750 5.782 29.079", "Si 1.892 1.916 29.055", "Si 1.891 5.797 29.070", "Si 5.755 3.861 27.704", "Si 5.783 7.705 27.713", "Si 1.901 7.702 27.689", "Si 1.896 3.860 27.715", "Si 3.825 3.860 26.350", "Si 3.846 7.711 26.354", "Si 7.685 7.698 26.326", "Si 7.680 3.859 26.341", "Si 3.834 1.934 24.989", "Si 3.838 5.786 24.990", "Si 7.684 1.933 24.981", "Si -0.013 5.775 24.972", "Si 5.758 1.934 23.624", "Si 5.758 5.778 23.620", "Si 1.912 1.931 23.624", "Si 1.917 5.783 23.621", "Si 5.761 3.855 22.258", "Si 5.760 7.706 22.262", "Si 1.913 7.707 22.259", "Si 1.917 3.856 22.262", "Si 3.838 3.854 20.896", "Si 3.838 7.705 20.898", "Si -0.013 7.706 20.901", "Si -0.010 3.856 20.902", "Si 3.840 1.929 19.536", "Si 3.840 5.780 19.538", "Si -0.009 1.931 19.540", "Si -0.010 5.780 19.540", "Si 5.766 1.930 18.177", "Si 5.766 5.779 18.177", "Si 1.915 1.929 18.177", "Si 1.915 5.779 18.178", "Si 5.768 3.854 16.816", "Si 5.768 7.704 16.816", "Si 1.917 7.703 16.816", "Si 1.917 3.854 16.816", "Si 3.843 3.853 15.455", "Si 3.843 7.703 15.455", "Si -0.007 7.702 15.454", "Si -0.007 3.853 15.455", "Si 3.845 1.928 14.094", "Si 3.845 5.778 14.094", "Si -0.005 1.928 14.094", "Si -0.005 5.777 14.093", "Si 5.770 1.927 12.733", "Si 5.770 5.776 12.733", "Si 1.921 1.927 12.733", "Si 1.921 5.777 12.733", "Si 5.772 3.851 11.373", "Si 5.772 7.701 11.373", "Si 1.923 7.701 11.373", "Si 1.923 3.851 11.373", "Si 3.848 3.850 10.013", "Si 3.848 7.700 10.013", "Si -0.002 7.700 10.013", "Si -0.002 3.850 10.013", "Si 3.850 1.925 8.655", "Si 3.850 5.775 8.655", "Si 0.000 1.925 8.655", "Si 0.000 5.775 8.655", "Si 5.775 1.925 7.294", "Si 5.775 5.775 7.294", "Si 1.925 1.925 7.294", "Si 1.925 5.775 7.294", "H 5.775 0.771 6.359", "H 5.775 3.079 6.359", "H 5.775 6.929 6.359", "H 5.775 4.621 6.359", "H 1.925 3.079 6.359", "H 1.925 0.771 6.359", "H 1.925 4.621 6.359", "H 1.925 6.929 6.359", "Si 3.806 2.224 36.055", "Si 3.374 4.287 37.085", "Si 6.936 4.210 41.333", "Si 2.338 1.243 44.748", "Si 1.833 4.413 39.777", "Si 4.233 2.979 40.704", "Si 0.055 5.374 47.596", "Si 1.836 7.522 39.679", "Si 7.020 0.039 38.021", "Si 2.629 6.836 46.896", "Si 3.600 0.520 42.095", "Si 5.016 2.663 45.497", "Si 6.096 1.092 50.605", "Si 7.392 6.054 50.669", "Si 7.271 1.864 43.466", "Si 4.729 4.573 50.382", "Si 6.167 2.924 48.227", "Si 7.439 2.356 35.897", "Si 5.407 5.813 45.625", "H 2.227 0.059 50.742", "H 6.005 2.037 51.720", "H 0.841 5.575 51.435", "H 4.128 3.578 51.271", "O 7.115 0.462 42.671", "O 7.148 6.293 37.294", "O 4.752 7.094 41.892", "O 7.100 3.828 36.554", "O 4.019 6.365 46.230", "O 2.568 5.351 36.126", "O 2.929 7.489 48.339", "O 0.289 4.064 40.103", "O 3.471 2.310 45.193", "O 4.629 0.529 50.229", "O 2.957 0.342 43.554", "O 5.780 6.522 44.233", "O 4.823 4.939 37.531", "O 4.320 2.250 39.271", "O 7.079 7.593 51.063", "O 5.438 4.033 40.770", "O 7.006 5.680 41.998", "O 5.227 4.244 45.341", "O 2.793 3.685 40.847", "O 2.756 0.282 38.426", "O 5.437 0.192 38.307", "O 1.551 5.623 47.022", "O 6.104 5.133 51.039", "O 5.093 3.920 48.937", "O 7.682 6.012 49.077", "O 2.391 0.546 41.013", "O 3.662 5.763 50.172", "O 6.623 6.067 46.665", "O 4.358 1.950 41.943", "O 5.408 2.199 47.001", "O 0.268 0.093 39.343", "O 1.961 0.277 45.975", "O 6.023 1.927 44.484", "O 7.436 3.783 47.685", "O 2.314 3.998 38.288", "O 0.981 1.960 44.257", "O 2.063 5.975 39.949", "O 6.701 1.834 49.291", "O 7.533 1.247 37.086", "O 7.264 3.099 42.440"]}, "notes_on_the_results": {"warnings": ["The doped cell has a partly filled band. So its step includes the band bending in Si by any carriers that balance the dopant's charge, and isn't a change in the band offset."]}, "run_times": ["r²SCAN relaxation in our DFT code, 46 runs (159 to 318 atoms): 99 to 1,135 s each on 16 vCPUs (AMD EPYC).", "search of the dopant's sites with the learned potential PET-MAD (159 atoms): 824 s on 16 vCPUs (AMD EPYC).", "r²SCAN single point in our DFT code, 29 runs (2 to 318 atoms): 4 to 295 s each on 16 vCPUs (AMD EPYC, Intel Xeon).", "r²SCAN single point in our DFT code, 5 runs (159 to 318 atoms): 216 to 362 s each on 32 vCPUs (AMD EPYC).", "HSE06 single point in our DFT code, 4 runs (159 atoms): 96 to 313 s each on 16 vCPUs (AMD EPYC).", "HSE06 single point in our DFT code, 6 runs (159 atoms): 246 to 689 s each on 32 vCPUs (AMD EPYC).", "run in our DFT code that needed a larger machine, 2 runs (159 atoms): 405 to 658 s each on 16 vCPUs (AMD EPYC).", "HSE06 single point in our DFT code, 3 runs (159 atoms): 1,496 to 15,274 s each on 60 vCPUs (Intel Xeon).", "r²SCAN relaxation in our DFT code (318 atoms): 459 s on 32 vCPUs (AMD EPYC).", "r²SCAN band edges of a bulk crystal in our DFT code, 2 runs (2 atoms): 4 to 5 s each on 16 vCPUs (AMD EPYC).", "HSE06 band edges of a bulk crystal in our DFT code (2 atoms): 6 s on 16 vCPUs (AMD EPYC)."]}